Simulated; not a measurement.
{"material": "amorphous Sc₀.₇Si₀.₃O₁.₆₅ on Ge", "family": "amorphous insulators on silicon, germanium and other cubic channels", "design": {"channel": "Ge", "host": "Sc", "guest": "Si", "share": 0.3, "nitrogen": 0}, "what": "one periodic stack of amorphous Sc₀.₇Si₀.₃O₁.₆₅ and Ge(001), with two interfaces", "formula": "Sc36Ge88O100Si15", "method": "A stack is periodic, with two abrupt interfaces on Ge(001), and has no native oxide, interlayer, hydrogen or fixed charge. The insulator has just enough extra anions to take the electrons of the faces' cut bonds. The insulator was melted and quenched between the faces by the learned potential PET-MAD, with every mass set to 25 u, under restraints that keep the channel whole, its back bonds free of anions, the anions apart and the film unpolarised. Then r²SCAN relaxed it for up to about eight steps at one k-point, with the channel's inner planes held, and lined up the two sides by the potentials at their atoms. The insulator's edges are medians over 6 cells of the glass alone, which PET-MAD quenched and r²SCAN relaxed. They are from PBE0 with 1/ε∞ of exact exchange, in one snapshot of PET-MAD's zero-point and 300 K vibrations. The channel's edges are HSE06's at r²SCAN's lattice, with the valence edge raised as spin–orbit coupling raises r²SCAN's. The code is our DFT code, but for the channel's lattice and spin–orbit shift and the glass's ε∞, which are VASP's.", "check_against_measurements": {"summary": "This method failed its check, against internal photoemission from one group on 12 channels and photoemission from seven groups on silicon. Between channels, a change in the insulator's conduction edge over the channel's valence edge was 0.68 eV off (root mean square), where 0.5 was allowed and predicting no change gives 0.70. A change of insulator was 0.69 eV off for electrons, against 0.64, and 0.87 for holes, against 0.92. Without silica, both were about twice as far off as predicting no change. Against internal photoemission, the conduction edges of insulators other than silica lay 0.5 eV too low on silicon, on average, and 0.5 eV too high on germanium. Barriers for holes were 0.7 eV too high on average, and Al₂O₃'s and HfO₂'s on silicon 0.9 to 2.3 eV too high. Nine of the alloy channels weren't compared, SiGe among them. The channel's gap, which the barrier for electrons subtracts, is unchecked, as are the density, the permittivity and the bonds.", "properties": {}}, "caveats": ["The potential feels no long-range field, and it sets where the ions near the interface end up, and so the interface's dipole. Melting eight pairs again in r²SCAN moved their mean barriers by up to 0.7 eV, and the standard errors leave that out.", "A stack has a gap if r²SCAN gives it over 0.3 eV at its one k-point. The others are averaged in, and the mean is unsound if they are the majority.", "By our own rule, a cell is partly crystallised if its cations' strongest Bragg peak is over half a perfect crystal's. Glassy ones have 0.15 to 0.4 of it, and some lie between.", "The hybrid's gaps of these glasses can miss those of real films by about 2 eV either way. Silica's is 9.9 eV against a measured 8.9 (Afanas'ev and Stesmans, 2000)."], "this_stack": {"electron_barrier_ev": 2.58, "hole_barrier_ev": 3.641, "r2scan_gap_at_one_k_point_ev": 0.069}, "mean_of_all_stacks": {"electron_barrier_ev": 3.12, "hole_barrier_ev": 3.101, "percent_with_a_gap": 80.0}, "partly_crystallised": false, "strongest_bragg_peak_of_the_cations": 0.196, "mean_atom_of_the_channel_faces": {"bonds_to_insulator_anions": 2.062, "bonds_to_insulator_cations": 0.125, "bonds_along_the_face": 0.0, "share_with_under_four_bonds": 0.062}, "largest_force_left_ev_angstrom": 0.108, "quench_ps": 13.8, "structure_from_learned_potential": {"lattice_angstrom": [[11.361, 0.0, 0.0], [0.0, 11.361, 0.0], [0.0, 0.0, 33.936]], "sites_fractional": [["Ge", 0.0441, 0.0181, 0.413], ["Ge", 0.2471, 0.2238, 0.4227], ["Ge", 0.0277, 0.5237, 0.4135], ["Ge", 0.2433, 0.7201, 0.42], ["Ge", 0.5351, 0.0142, 0.4276], ["Ge", 0.7706, 0.1691, 0.4393], ["Ge", 0.5279, 0.5009, 0.4162], ["Ge", 0.7251, 0.7266, 0.4159], ["Ge", 0.1412, 0.3724, 0.3787], ["Ge", 0.3897, 0.1166, 0.3811], ["Ge", 0.1509, 0.8722, 0.3757], ["Ge", 0.3821, 0.6145, 0.3763], ["Ge", 0.6543, 0.3526, 0.3822], ["Ge", 0.8853, 0.1242, 0.3783], ["Ge", 0.6252, 0.8792, 0.3775], ["Ge", 0.8757, 0.626, 0.3749], ["Ge", 0.0029, 0.2576, 0.3367], ["Ge", 0.263, 0.0044, 0.3349], ["Ge", 0.0047, 0.7563, 0.3361], ["Ge", 0.2547, 0.4991, 0.3342], ["Ge", 0.5068, 0.2547, 0.3382], ["Ge", 0.7535, 0.0013, 0.336], ["Ge", 0.4983, 0.7528, 0.3357], ["Ge", 0.7469, 0.4957, 0.3357], ["Ge", 0.125, 0.125, 0.2929], ["Ge", 0.375, 0.375, 0.2929], ["Ge", 0.125, 0.625, 0.2929], ["Ge", 0.375, 0.875, 0.2929], ["Ge", 0.625, 0.125, 0.2929], ["Ge", 0.875, 0.375, 0.2929], ["Ge", 0.625, 0.625, 0.2929], ["Ge", 0.875, 0.875, 0.2929], ["Ge", 0.0, 0.0, 0.2511], ["Ge", 0.25, 0.25, 0.2511], ["Ge", 0.0, 0.5, 0.2511], ["Ge", 0.25, 0.75, 0.2511], ["Ge", 0.5, 0.0, 0.2511], ["Ge", 0.75, 0.25, 0.2511], ["Ge", 0.5, 0.5, 0.2511], ["Ge", 0.75, 0.75, 0.2511], ["Ge", 0.125, 0.375, 0.2092], ["Ge", 0.375, 0.125, 0.2092], ["Ge", 0.125, 0.875, 0.2092], ["Ge", 0.375, 0.625, 0.2092], ["Ge", 0.625, 0.375, 0.2092], ["Ge", 0.875, 0.125, 0.2092], ["Ge", 0.625, 0.875, 0.2092], ["Ge", 0.875, 0.625, 0.2092], ["Ge", 0.0, 0.25, 0.1674], ["Ge", 0.25, 0.0, 0.1674], ["Ge", 0.0, 0.75, 0.1674], ["Ge", 0.25, 0.5, 0.1674], ["Ge", 0.5, 0.25, 0.1674], ["Ge", 0.75, 0.0, 0.1674], ["Ge", 0.5, 0.75, 0.1674], ["Ge", 0.75, 0.5, 0.1674], ["Ge", 0.125, 0.125, 0.1255], ["Ge", 0.375, 0.375, 0.1255], ["Ge", 0.125, 0.625, 0.1255], ["Ge", 0.375, 0.875, 0.1255], ["Ge", 0.625, 0.125, 0.1255], ["Ge", 0.875, 0.375, 0.1255], ["Ge", 0.625, 0.625, 0.1255], ["Ge", 0.875, 0.875, 0.1255], ["Ge", 0.0071, 0.9964, 0.083], ["Ge", 0.2507, 0.2535, 0.08], ["Ge", 0.0022, 0.4984, 0.0826], ["Ge", 0.2583, 0.7474, 0.0813], ["Ge", 0.4972, 0.0014, 0.0834], ["Ge", 0.7555, 0.2514, 0.0854], ["Ge", 0.4951, 0.5035, 0.0835], ["Ge", 0.7546, 0.7472, 0.0829], ["Ge", 0.1281, 0.3843, 0.0373], ["Ge", 0.3877, 0.1337, 0.0383], ["Ge", 0.1478, 0.8867, 0.0401], ["Ge", 0.3801, 0.6203, 0.0355], ["Ge", 0.634, 0.3858, 0.0474], ["Ge", 0.8853, 0.1308, 0.0449], ["Ge", 0.6201, 0.8685, 0.0445], ["Ge", 0.8906, 0.6335, 0.0405], ["Ge", 0.0229, 0.228, 0.9983], ["Ge", 0.2912, 0.9921, 0.9942], ["Ge", 0.0391, 0.7463, 0.9994], ["Ge", 0.2384, 0.5156, 0.9884], ["Ge", 0.5545, 0.2366, 0.0023], ["Ge", 0.7389, 0.0137, 0.0129], ["Ge", 0.5027, 0.7627, 0.9931], ["Ge", 0.7419, 0.5229, 0.0038], ["O", 0.3559, 0.8205, 0.6115], ["O", 0.9372, 0.9629, 0.6741], ["O", 0.0345, 0.7445, 0.78], ["Sc", 0.0105, 0.9077, 0.7902], ["Sc", 0.6564, 0.1354, 0.6636], ["O", 0.7777, 0.1065, 0.7027], ["Si", 0.7119, 0.3005, 0.7744], ["O", 0.8848, 0.9986, 0.9139], ["O", 0.9858, 0.4721, 0.4596], ["O", 0.416, 0.939, 0.781], ["Sc", 0.7857, 0.4204, 0.8657], ["Si", 0.6848, 0.6412, 0.6167], ["Sc", 0.9226, 0.378, 0.5044], ["O", 0.888, 0.418, 0.6551], ["O", 0.1712, 0.8501, 0.5677], ["O", 0.7802, 0.7476, 0.6194], ["Sc", 0.7716, 0.9261, 0.8704], ["O", 0.6146, 0.3468, 0.7428], ["O", 0.608, 0.7623, 0.8701], ["O", 0.131, 0.6312, 0.9824], ["O", 0.6377, 0.9638, 0.8213], ["O", 0.8241, 0.3049, 0.5552], ["O", 0.0894, 0.2379, 0.7949], ["O", 0.8514, 0.5413, 0.5147], ["Si", 0.6794, 0.3637, 0.9369], ["O", 0.3016, 0.2497, 0.4711], ["O", 0.3983, 0.3777, 0.7198], ["O", 0.8194, 0.5929, 0.8696], ["O", 0.0102, 0.171, 0.6924], ["O", 0.3605, 0.9766, 0.5506], ["O", 0.9032, 0.8609, 0.8341], ["O", 0.6662, 0.5816, 0.7276], ["O", 0.1741, 0.3, 0.7215], ["O", 0.7536, 0.7945, 0.4619], ["O", 0.3005, 0.0691, 0.8354], ["O", 0.6333, 0.1826, 0.79], ["Sc", 0.201, 0.4243, 0.5511], ["O", 0.6763, 0.6285, 0.9736], ["Sc", 0.4811, 0.2218, 0.7422], ["O", 0.525, 0.7628, 0.9399], ["O", 0.2116, 0.4646, 0.6774], ["O", 0.7005, 0.8213, 0.7205], ["O", 0.5575, 0.3117, 0.956], ["O", 0.7736, 0.1068, 0.8522], ["O", 0.32, 0.7305, 0.4639], ["O", 0.5798, 0.9185, 0.5627], ["O", 0.1752, 0.9891, 0.7784], ["Sc", 0.0292, 0.3531, 0.6839], ["Sc", 0.6815, 0.5214, 0.5244], ["O", 0.9849, 0.5243, 0.8039], ["Sc", 0.3943, 0.6474, 0.6019], ["O", 0.8186, 0.9139, 0.9837], ["O", 0.2956, 0.0274, 0.943], ["O", 0.3596, 0.7265, 0.5467], ["O", 0.2747, 0.2138, 0.8943], ["Sc", 0.8339, 0.5421, 0.6978], ["Sc", 0.0047, 0.6321, 0.4985], ["O", 0.4276, 0.5243, 0.6513], ["Sc", 0.3186, 0.1654, 0.6046], ["O", 0.2036, 0.0671, 0.6287], ["Si", 0.3095, 0.0294, 0.7893], ["O", 0.6912, 0.5541, 0.6555], ["Sc", 0.4019, 0.6159, 0.498], ["Sc", 0.8669, 0.9103, 0.4876], ["O", 0.1058, 0.552, 0.5319], ["O", 0.7842, 0.0674, 0.4805], ["Sc", 0.0678, 0.5857, 0.7576], ["Sc", 0.6985, 0.6498, 0.9113], ["O", 0.2575, 0.517, 0.6028], ["O", 0.7877, 0.0854, 0.5607], ["O", 0.6862, 0.9584, 0.6403], ["Si", 0.4942, 0.0325, 0.5603], ["Si", 0.3089, 0.4479, 0.6412], ["Sc", 0.9492, 0.3508, 0.7987], ["Sc", 0.4336, 0.3292, 0.5062], ["O", 0.428, 0.895, 0.8755], ["O", 0.8051, 0.793, 0.9157], ["O", 0.0667, 0.1147, 0.8799], ["O", 0.6522, 0.4743, 0.9076], ["O", 0.0781, 0.0272, 0.5271], ["Sc", 0.6167, 0.8228, 0.5063], ["O", 0.6239, 0.9632, 0.909], ["O", 0.9754, 0.9221, 0.4445], ["Sc", 0.5182, 0.8403, 0.8209], ["Sc", 0.1696, 0.1701, 0.5103], ["O", 0.6498, 0.119, 0.9881], ["O", 0.9641, 0.9259, 0.5872], ["O", 0.3254, 0.3104, 0.6346], ["Sc", 0.3995, 0.0804, 0.8866], ["Si", 0.0523, 0.9033, 0.5489], ["O", 0.6048, 0.3608, 0.5194], ["O", 0.6253, 0.6161, 0.4337], ["Sc", 0.5563, 0.4617, 0.6944], ["O", 0.7757, 0.4037, 0.971], ["O", 0.5583, 0.7071, 0.6133], ["Si", 0.9123, 0.0711, 0.706], ["O", 0.7375, 0.3875, 0.8114], ["Sc", 0.0406, 0.0414, 0.6286], ["O", 0.6104, 0.153, 0.4396], ["Sc", 0.7716, 0.9157, 0.5841], ["Si", 0.6432, 0.1062, 0.8321], ["Si", 0.3111, 0.8484, 0.5665], ["O", 0.7693, 0.8421, 0.5336], ["O", 0.7974, 0.288, 0.473], ["O", 0.9788, 0.464, 0.7248], ["O", 0.7634, 0.2138, 0.622], ["O", 0.9952, 0.2295, 0.9466], ["Si", 0.5406, 0.8528, 0.9023], ["O", 0.7551, 0.2811, 0.908], ["Si", 0.2593, 0.4147, 0.7217], ["Sc", 0.5189, 0.8874, 0.6315], ["O", 0.6971, 0.5361, 0.5839], ["Sc", 0.5374, 0.9162, 0.7293], ["O", 0.1309, 0.1256, 0.4429], ["O", 0.774, 0.6927, 0.7843], ["O", 0.3242, 0.1483, 0.7624], ["O", 0.0054, 0.8225, 0.9548], ["Sc", 0.8154, 0.8279, 0.6741], ["O", 0.1474, 0.1328, 0.9922], ["O", 0.8423, 0.2734, 0.759], ["O", 0.5263, 0.9328, 0.4711], ["O", 0.5691, 0.6544, 0.5144], ["O", 0.4697, 0.8592, 0.6841], ["O", 0.3855, 0.8667, 0.9958], ["O", 0.2866, 0.2419, 0.5508], ["O", 0.9986, 0.8074, 0.518], ["O", 0.4788, 0.0723, 0.6073], ["Sc", 0.125, 0.1488, 0.7473], ["O", 0.5353, 0.0945, 0.7093], ["O", 0.453, 0.4688, 0.4615], ["O", 0.9646, 0.0317, 0.7489], ["O", 0.3591, 0.4702, 0.5307], ["Sc", 0.1734, 0.1948, 0.8461], ["O", 0.5296, 0.1412, 0.5324], ["O", 0.9002, 0.6931, 0.6948], ["Sc", 0.7392, 0.3918, 0.625], ["Sc", 0.1572, 0.1404, 0.9309], ["O", 0.6173, 0.3289, 0.6632], ["O", 0.1093, 0.6448, 0.4374], ["Si", 0.6765, 0.7072, 0.7508], ["O", 0.5327, 0.1471, 0.858], ["O", 0.2262, 0.5119, 0.7537], ["Sc", 0.8978, 0.1777, 0.8939], ["Si", 0.8513, 0.1927, 0.5846], ["O", 0.9328, 0.319, 0.8565], ["O", 0.0763, 0.3081, 0.5218], ["Sc", 0.6986, 0.2008, 0.5188], ["Sc", 0.8962, 0.6776, 0.8226], ["O", 0.9823, 0.1818, 0.6011], ["Si", 0.8811, 0.8837, 0.9421], ["O", 0.5531, 0.7568, 0.7701]]}, "structure_after_r2scan": {"lattice_angstrom": [[11.361, 0.0, 0.0], [0.0, 11.361, 0.0], [0.0, 0.0, 33.936]], "sites_fractional": [["Ge", 0.0256, 0.0027, 0.4107], ["Ge", 0.2303, 0.2073, 0.4211], ["Ge", 0.0166, 0.5176, 0.4151], ["Ge", 0.2376, 0.7127, 0.4187], ["Ge", 0.5274, 0.0042, 0.4243], ["Ge", 0.7557, 0.1691, 0.438], ["Ge", 0.5173, 0.5019, 0.4166], ["Ge", 0.7239, 0.7206, 0.415], ["Ge", 0.1301, 0.3661, 0.3806], ["Ge", 0.3805, 0.11, 0.3803], ["Ge", 0.1439, 0.8653, 0.3745], ["Ge", 0.3766, 0.6128, 0.3742], ["Ge", 0.6406, 0.3565, 0.3809], ["Ge", 0.8752, 0.122, 0.3775], ["Ge", 0.6261, 0.8736, 0.3764], ["Ge", 0.8736, 0.6207, 0.3745], ["Ge", 0.9989, 0.253, 0.3364], ["Ge", 0.2566, 0.999, 0.3342], ["Ge", 0.0003, 0.751, 0.3351], ["Ge", 0.2478, 0.4922, 0.3347], ["Ge", 0.5014, 0.2502, 0.3378], ["Ge", 0.7496, 0.9981, 0.3349], ["Ge", 0.4969, 0.7498, 0.335], ["Ge", 0.7442, 0.4923, 0.3353], ["Ge", 0.125, 0.125, 0.2929], ["Ge", 0.375, 0.375, 0.2929], ["Ge", 0.125, 0.625, 0.2929], ["Ge", 0.375, 0.875, 0.2929], ["Ge", 0.625, 0.125, 0.2929], ["Ge", 0.875, 0.375, 0.2929], ["Ge", 0.625, 0.625, 0.2929], ["Ge", 0.875, 0.875, 0.2929], ["Ge", 0.0, 0.0, 0.2511], ["Ge", 0.25, 0.25, 0.2511], ["Ge", 0.0, 0.5, 0.2511], ["Ge", 0.25, 0.75, 0.2511], ["Ge", 0.5, 0.0, 0.2511], ["Ge", 0.75, 0.25, 0.2511], ["Ge", 0.5, 0.5, 0.2511], ["Ge", 0.75, 0.75, 0.2511], ["Ge", 0.125, 0.375, 0.2092], ["Ge", 0.375, 0.125, 0.2092], ["Ge", 0.125, 0.875, 0.2092], ["Ge", 0.375, 0.625, 0.2092], ["Ge", 0.625, 0.375, 0.2092], ["Ge", 0.875, 0.125, 0.2092], ["Ge", 0.625, 0.875, 0.2092], ["Ge", 0.875, 0.625, 0.2092], ["Ge", 0.0, 0.25, 0.1674], ["Ge", 0.25, 0.0, 0.1674], ["Ge", 0.0, 0.75, 0.1674], ["Ge", 0.25, 0.5, 0.1674], ["Ge", 0.5, 0.25, 0.1674], ["Ge", 0.75, 0.0, 0.1674], ["Ge", 0.5, 0.75, 0.1674], ["Ge", 0.75, 0.5, 0.1674], ["Ge", 0.125, 0.125, 0.1255], ["Ge", 0.375, 0.375, 0.1255], ["Ge", 0.125, 0.625, 0.1255], ["Ge", 0.375, 0.875, 0.1255], ["Ge", 0.625, 0.125, 0.1255], ["Ge", 0.875, 0.375, 0.1255], ["Ge", 0.625, 0.625, 0.1255], ["Ge", 0.875, 0.875, 0.1255], ["Ge", 0.0036, 0.999, 0.0834], ["Ge", 0.2464, 0.2543, 0.0801], ["Ge", 0.9966, 0.5041, 0.0826], ["Ge", 0.2516, 0.7511, 0.0813], ["Ge", 0.4935, 0.0021, 0.0835], ["Ge", 0.7499, 0.2562, 0.0869], ["Ge", 0.4901, 0.5056, 0.0848], ["Ge", 0.7501, 0.7512, 0.0831], ["Ge", 0.1176, 0.3835, 0.0382], ["Ge", 0.3763, 0.1278, 0.0378], ["Ge", 0.1348, 0.8846, 0.0385], ["Ge", 0.3718, 0.6206, 0.0374], ["Ge", 0.6231, 0.383, 0.0487], ["Ge", 0.8749, 0.1327, 0.0474], ["Ge", 0.6114, 0.8672, 0.0437], ["Ge", 0.8802, 0.6349, 0.039], ["Ge", 0.0052, 0.2308, 0.0006], ["Ge", 0.2834, 0.9797, 0.9947], ["Ge", 0.0267, 0.7453, 0.997], ["Ge", 0.2268, 0.5196, 0.9923], ["Ge", 0.5423, 0.2329, 0.0049], ["Ge", 0.7288, 0.0183, 0.0151], ["Ge", 0.4962, 0.7499, 0.9946], ["Ge", 0.7228, 0.5259, 0.0067], ["O", 0.3181, 0.8102, 0.6098], ["O", 0.8993, 0.9597, 0.6765], ["O", 0.0011, 0.746, 0.7823], ["Sc", 0.9776, 0.9075, 0.7936], ["Sc", 0.6228, 0.1321, 0.6671], ["O", 0.7452, 0.1047, 0.7052], ["Si", 0.6795, 0.3041, 0.7764], ["O", 0.8572, 0.9972, 0.9133], ["O", 0.9496, 0.4829, 0.46], ["O", 0.3815, 0.9374, 0.7822], ["Sc", 0.7466, 0.425, 0.8684], ["Si", 0.6417, 0.6332, 0.6181], ["Sc", 0.8955, 0.3732, 0.5063], ["O", 0.8468, 0.4109, 0.6603], ["O", 0.1345, 0.8411, 0.5677], ["O", 0.7317, 0.7444, 0.6184], ["Sc", 0.7414, 0.9219, 0.8712], ["O", 0.578, 0.3461, 0.7455], ["O", 0.5903, 0.7859, 0.8733], ["O", 0.1228, 0.633, 0.98], ["O", 0.6049, 0.9655, 0.8228], ["O", 0.7913, 0.2962, 0.5534], ["O", 0.0542, 0.2348, 0.8008], ["O", 0.798, 0.5293, 0.5141], ["Si", 0.6485, 0.3706, 0.9393], ["O", 0.2798, 0.2266, 0.4703], ["O", 0.3605, 0.368, 0.7212], ["O", 0.7789, 0.5997, 0.8706], ["O", 0.9771, 0.1674, 0.6951], ["O", 0.3274, 0.9454, 0.5428], ["O", 0.8656, 0.8568, 0.8362], ["O", 0.6242, 0.5807, 0.729], ["O", 0.1317, 0.3031, 0.7284], ["O", 0.752, 0.7759, 0.4629], ["O", 0.2698, 0.0591, 0.8395], ["O", 0.6078, 0.1823, 0.7915], ["Sc", 0.1567, 0.4028, 0.5484], ["O", 0.6434, 0.6345, 0.9793], ["Sc", 0.4473, 0.2177, 0.7461], ["O", 0.5006, 0.7445, 0.9388], ["O", 0.1743, 0.4422, 0.6762], ["O", 0.6556, 0.8192, 0.7207], ["O", 0.5318, 0.3156, 0.96], ["O", 0.7386, 0.1047, 0.856], ["O", 0.3123, 0.7254, 0.4631], ["O", 0.5464, 0.899, 0.5604], ["O", 0.1413, 0.987, 0.7815], ["Sc", 0.9877, 0.3518, 0.6894], ["Sc", 0.635, 0.4998, 0.5264], ["O", 0.9559, 0.5239, 0.8069], ["Sc", 0.3509, 0.6346, 0.6052], ["O", 0.822, 0.9271, 0.9866], ["O", 0.2656, 0.0146, 0.9436], ["O", 0.3106, 0.6966, 0.5483], ["O", 0.2516, 0.2071, 0.8987], ["Sc", 0.7953, 0.5444, 0.7008], ["Sc", 0.9432, 0.6194, 0.5031], ["O", 0.3867, 0.5104, 0.6524], ["Sc", 0.2809, 0.1486, 0.6038], ["O", 0.1611, 0.0528, 0.6254], ["Si", 0.2756, 0.0263, 0.7932], ["O", 0.6526, 0.5496, 0.6575], ["Sc", 0.3718, 0.5991, 0.4975], ["Sc", 0.8534, 0.9105, 0.4869], ["O", 0.0255, 0.5077, 0.5356], ["O", 0.7709, 0.0651, 0.4781], ["Sc", 0.0397, 0.5877, 0.761], ["Sc", 0.6633, 0.6566, 0.9153], ["O", 0.2256, 0.4903, 0.601], ["O", 0.7429, 0.0805, 0.5609], ["O", 0.6446, 0.9582, 0.6409], ["Si", 0.4556, 0.0082, 0.5553], ["Si", 0.2743, 0.4264, 0.6408], ["Sc", 0.9167, 0.3506, 0.8037], ["Sc", 0.3928, 0.298, 0.5101], ["O", 0.3841, 0.8673, 0.8737], ["O", 0.7681, 0.8012, 0.9211], ["O", 0.0373, 0.1216, 0.8823], ["O", 0.6155, 0.4807, 0.9101], ["O", 0.0296, 0.0083, 0.5235], ["Sc", 0.6004, 0.8038, 0.502], ["O", 0.5264, 0.9789, 0.9172], ["O", 0.9535, 0.9046, 0.4407], ["Sc", 0.4845, 0.8412, 0.8232], ["Sc", 0.1377, 0.1453, 0.5065], ["O", 0.6471, 0.1263, 0.9883], ["O", 0.9255, 0.9168, 0.5879], ["O", 0.3012, 0.2905, 0.6349], ["Sc", 0.3782, 0.0675, 0.8919], ["Si", 0.0134, 0.8904, 0.5501], ["O", 0.5627, 0.3377, 0.5221], ["O", 0.613, 0.6198, 0.4314], ["Sc", 0.5176, 0.4558, 0.6975], ["O", 0.752, 0.4191, 0.9692], ["O", 0.5131, 0.6952, 0.6158], ["Si", 0.8797, 0.0677, 0.7088], ["O", 0.7017, 0.3907, 0.8136], ["Sc", 0.9981, 0.0333, 0.6297], ["O", 0.5975, 0.1451, 0.4361], ["Sc", 0.7297, 0.909, 0.5828], ["Si", 0.6108, 0.1073, 0.834], ["Si", 0.2734, 0.8271, 0.5643], ["O", 0.7434, 0.8481, 0.5309], ["O", 0.7681, 0.2869, 0.4728], ["O", 0.9475, 0.4786, 0.7261], ["O", 0.7211, 0.2113, 0.6218], ["O", 0.9676, 0.2269, 0.9492], ["Si", 0.4926, 0.8481, 0.905], ["O", 0.7197, 0.2858, 0.9097], ["Si", 0.2233, 0.4107, 0.7226], ["Sc", 0.4783, 0.8801, 0.6312], ["O", 0.6546, 0.5257, 0.586], ["Sc", 0.4946, 0.9126, 0.7305], ["O", 0.1135, 0.1079, 0.4407], ["O", 0.746, 0.6903, 0.7819], ["O", 0.289, 0.1479, 0.7671], ["O", 0.9846, 0.815, 0.9515], ["Sc", 0.7691, 0.8309, 0.6739], ["O", 0.1299, 0.1382, 0.9942], ["O", 0.811, 0.285, 0.7599], ["O", 0.5206, 0.9204, 0.4674], ["O", 0.5359, 0.642, 0.5162], ["O", 0.4268, 0.8611, 0.6839], ["O", 0.381, 0.8596, 0.9916], ["O", 0.2511, 0.2223, 0.5494], ["O", 0.9643, 0.7905, 0.52], ["O", 0.4316, 0.0488, 0.6018], ["Sc", 0.0895, 0.1484, 0.7528], ["O", 0.5001, 0.0917, 0.7121], ["O", 0.4434, 0.4674, 0.4609], ["O", 0.9301, 0.0297, 0.7519], ["O", 0.3052, 0.4477, 0.5228], ["Sc", 0.1534, 0.1929, 0.8505], ["O", 0.4918, 0.1184, 0.5281], ["O", 0.8534, 0.6956, 0.692], ["Sc", 0.7003, 0.3875, 0.629], ["Sc", 0.1317, 0.1334, 0.9341], ["O", 0.5805, 0.3227, 0.6666], ["O", 0.1117, 0.6294, 0.4352], ["Si", 0.6386, 0.706, 0.7521], ["O", 0.4966, 0.1477, 0.8575], ["O", 0.1986, 0.5206, 0.7506], ["Sc", 0.868, 0.1819, 0.8979], ["Si", 0.8086, 0.1873, 0.5845], ["O", 0.8938, 0.325, 0.8604], ["O", 0.0471, 0.2843, 0.5146], ["Sc", 0.6651, 0.1875, 0.5162], ["Sc", 0.8608, 0.6744, 0.8239], ["O", 0.9392, 0.171, 0.6009], ["Si", 0.8615, 0.886, 0.9434], ["O", 0.518, 0.7538, 0.7729]]}, "definitions": "The barrier for holes is the channel's valence edge less the insulator's, and that for electrons is the insulator's conduction edge less the channel's. By our own rule, the glass's valence edge passes over one filled level for every 20 anions, which in oxides usually puts it 0.2 to 0.7 eV under the highest, and with nitrogen can put it further. Its conduction edge passes over up to as many empty levels that are spread over fewer than ten atoms.", "run_times": ["r²SCAN and HSE06 on the channel's crystal in our DFT code (8 atoms): 44 s on 16 vCPUs (Intel Xeon).", "melt, quench and vibrations of the glass with PET-MAD, 6 runs (106 atoms): 912 to 1,011 s each on 4 vCPUs (Intel Xeon).", "r²SCAN relaxation of the glass in our DFT code, 6 runs (106 atoms): 208 to 504 s each on 16 vCPUs (AMD EPYC, Intel Xeon).", "levels of the glass in our DFT code, once with HSE06 and twice with dielectric-dependent PBE0, 6 runs (106 atoms): 251 to 939 s each on 16 vCPUs (AMD EPYC, Intel Xeon).", "melt and quench of the insulator on the channel with PET-MAD, 10 runs (239 atoms): 622 to 2,443 s each on 16 vCPUs (AMD EPYC, Intel Xeon).", "r²SCAN relaxation of the stack in our DFT code, 10 runs (239 atoms): 214 to 641 s each on 16 vCPUs (AMD EPYC, Intel Xeon)."]}